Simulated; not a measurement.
{"formula": "TaC", "space_group": "Fm-3m", "property": "the elastic constants, and the bulk, shear and Young's moduli, in a hybrid", "method": {"name": "small strains in a hybrid, starting from the crystal as relaxed in HSEsol", "program": "dft", "run_in": "HSEsol", "as_run": ["The DFT code strained the relaxed crystal in HSEsol. Its stresses are corrected for a coarse k-mesh by runs of r²SCAN. r²SCAN has next to no gap there, so that correction is rough."], "in_general": "The crystal is strained slightly along each independent direction, in the hybrid that relaxed it and its own magnetic order. Each cell's atoms are relaxed on a coarse k-mesh, and r²SCAN's change of stress on a fine one corrects for that, except in a magnetic or correlated insulator, or where a strain nearly closes r²SCAN's gap. The moduli are Hill's means at 0 K. The DFT code relaxes the crystal and each strained cell's atoms, and gives the stresses. Our own scripts combine them and fit the constants."}, "caution": "Some of these results are doubtful; see the notes after them.", "values": {"bulk_modulus_in_GPa": 367, "shear_modulus_in_GPa": 256, "Young's_modulus_in_GPa": 623}, "structure": {"cell": {"a": 4.427}, "sites": [["Ta", "4a", 0, 0, 0], ["C", "4b", 0.5, 0.5, 0.5]], "relaxed_in": "HSEsol", "starting_structure": "a measured one from the Crystallography Open Database"}, "notes_on_the_results": {"notes": ["The DFT code strained the relaxed crystal in HSEsol. Its stresses are corrected for a coarse k-mesh by runs of r²SCAN. r²SCAN has next to no gap there, so that correction is rough.", "Elastic constants in GPa (atoms relaxed under strains of about 2%): C₁₁ = 839, C₁₂ = 131, C₄₄ = 205.", "A polycrystal, by Hill's mean: bulk modulus 367 GPa, shear modulus 256 GPa, Young's modulus 623 GPa, Poisson's ratio 0.22.", "With 2,744 k-points on the coarse mesh in place of 2,000, the bulk and shear moduli are 367 and 252 GPa, and single strains' stiffnesses move by up to 4%.", "Held at the hybrid's lattice and not its own, and with its atoms relaxed, r²SCAN gives a bulk modulus of 376 GPa and a shear modulus of 247 GPa."], "on_the_method": {"caveats": ["With 2,744 k-points on the coarse mesh in place of 2,000, the bulk and shear moduli are 367 and 252 GPa, and single strains' stiffnesses move by up to 4%."]}}, "run_times": {"this_calculation": ["r²SCAN relaxation in a fixed cell for the elastic constants (2 atoms, 26×26×26 k-mesh, 1 step): 4 s on 4 vCPUs (AMD EPYC).", "r²SCAN relaxation in a fixed cell for the elastic constants, 2 runs (2 atoms, 26×26×26 k-mesh, 1 step): 7 s each on 16 vCPUs (AMD EPYC).", "HSEsol relaxation in a fixed cell for the elastic constants, 2 runs (2 atoms, 2,000 k-points, 1 step): 35 to 39 s each on 16 vCPUs (AMD EPYC).", "r²SCAN single point for the elastic constants, 6 runs (2 atoms): from 2 s (2,000 k-points) to 10 s (26×26×26 k-mesh) on 4 vCPUs (AMD EPYC), summing to 29 s.", "HSEsol single point for the elastic constants, 2 runs (2 atoms, 14×14×14 k-mesh): 46 to 89 s each on 16 vCPUs (AMD EPYC).", "Together these used 62 vCPU-minutes."]}}